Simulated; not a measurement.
{"material": "amorphous SiO₂/largely crystalline HfO₂ with an oxide layer of 75% Dy and 25% Cs", "family": "dipole layers between amorphous silica and largely crystalline hafnia", "design": {"dopant": "Dy", "codopant": "Cs", "share": 25}, "added_cations_1e14_per_cm2": {"Cs": 1.81, "Dy": 5.44}, "method": "Learned potentials made this structure. NEP89 quenched the two films, and PET-MAD relaxed them, and then, with every mass set to 25 u, melted the middle of the stack at 5000 K, held it at 3200 K for 4.5 ps, cooled it to 1400 K in 9 ps and then to 100 K, and relaxed it. r²SCAN in our DFT code at 500 eV (PAW, Γ point, dipole correction) then relaxed it for up to 12 steps, towards 0.12 eV/Å. Atoms tagged 0 stayed where the potentials put them, and those tagged 2 moved as one body. The undoped stacks' and crystalline oxides' values were calculated beforehand in our DFT code, with the same PAW files. A threshold shift is the vacuum step of a blank, which is the same stack with a layer of HfO₂, less this stack's. The learned potential is poor for open 4f shells, so it melted Y in place of Dy, and only the DFT relaxation tells the two apart. There Dy is trivalent, with its 4f electrons held in the core, so their levels are left out of the gap.", "check_against_measurements": "This method missed its check: for six elements, differences between mean shifts were 0.32 V off, where 0.25 was allowed and predicting no change gives 0.44. That supports a large change's direction, and not its size. The other quantities are unchecked. No measured shift was compared for Cs. Measured with Dy alone, in other stacks: about −0.25 V from a 1 nm cap, of which an unknown share reached the interface (Van Elshocht et al., Journal of Vacuum Science and Technology B 27, 209, 2009).", "limits": "There is no silicon channel, gate metal or fixed charge, and the layer was put at the interface by hand. The potentials have no explicit long-range electrostatics. PET-MAD's energies favour large dipoles more than r²SCAN's do, so it probably exaggerates differences between layers. The slab's free faces can set its gap. The melt's height is fixed by an assumed volume for each oxide, which the added thickness mostly repeats.", "note": "This is one small glass. Its step scatters from glass to glass by 0.6 to 1.2 V, depending on the layer, so only the mean of many is a prediction. A state's shares are as our DFT code divides it among the atoms, and another division would give other shares.", "caution": "Some of these results are doubtful; see the notes after them.", "zero_of_the_shifts": "The blank only adds HfO₂ to HfO₂, which should shift nothing, yet its vacuum step lies 0.26 ± 0.05 V from that of the stack with no layer, for an unknown cause. So the zero of these shifts is unsure by about that much, and those from the blank were mostly more negative than the measured ones.", "threshold_shift_of_all_cells_V": {"mean": -0.76, "standard_error": 0.079, "cells": 125, "mean_from_the_stack_with_no_layer": -0.489}, "r2SCAN": {"vacuum_step_hafnia_less_silica_eV": -1.026, "slab_gap_eV": 4.138, "highest_filled_state_shares": {"O": 0.94, "Si": 0.02, "Hf": 0.03, "Dy": 0.01, "Cs": 0.0}, "lowest_empty_state_shares": {"O": 0.4, "Si": 0.0, "Hf": 0.59, "Dy": 0.0, "Cs": 0.0}, "threshold_shift_V": 0.258, "largest_force_left_eV_per_angstrom": 0.168, "dopants": {"Cs": {"effective_coordination_number": 4.68, "oxygen_bond_angstrom": 3.077, "share_of_its_oxygens_on_Si": 0.6, "share_of_its_oxygens_on_Hf": 0.4}, "Dy": {"effective_coordination_number": 5.44, "oxygen_bond_angstrom": 2.255, "share_of_its_oxygens_on_Si": 0.54, "share_of_its_oxygens_on_Hf": 0.42}}, "Si_O_Si_bridges": 43, "oxygens_on_one_Si": 10, "O_O_bonds": 0}, "structure_from_the_learned_potentials": {"cell_angstrom": [10.5, 10.5, 30.0], "elements": "O Si Si O O Si Si O O Si O O O O O O Si Si O O O O O Si O O O O O Si O O Si Si Si O O O O O Si O Si O O Si O Si O O O O O O Si Si Si O Si O Si O O O O O Si Si Si O O O O O Hf O O O O O Hf O Hf O Hf O O O O Hf O O O O O Hf O Hf Hf O Hf O O Hf Hf O O O O Hf O O Hf O O Hf Hf O Hf Hf O Hf Hf O O O Hf O O O O Hf O Hf O O Hf Hf O O O O O O Dy Cs O Dy O Dy O Dy Cs O O Dy O O O O Dy O", "tags": "100010010110110111110011000011111010011100101100100110011100101100100111222212212121221211222221122221211212112212211212111111212112211222111111111111111111111111", "positions_angstrom": [[1.227, 5.325, 9.764], [0.858, 0.258, 6.73], [0.683, 7.931, 6.382], [0.767, 7.976, 8.012], [6.75, 1.95, 12.972], [5.648, 7.048, 6.636], [1.409, 3.101, 6.795], [2.306, 8.191, 12.747], [6.904, 7.275, 5.584], [3.939, 3.197, 11.751], [10.416, 9.2, 12.934], [8.52, 2.298, 8.257], [1.868, 5.557, 13.009], [3.284, 3.471, 13.287], [2.857, 6.079, 8.102], [5.881, 10.173, 12.079], [1.179, 8.645, 13.868], [2.199, 4.439, 14.135], [9.719, 7.608, 10.931], [1.999, 8.171, 9.879], [10.346, 3.455, 6.537], [1.143, 9.414, 5.848], [2.976, 3.403, 10.5], [9.736, 9.128, 11.474], [4.306, 6.373, 5.98], [8.108, 4.556, 7.036], [7.948, 8.412, 7.669], [8.141, 2.042, 5.784], [8.324, 9.917, 11.483], [7.599, 2.546, 9.576], [7.298, 6.86, 11.466], [1.709, 9.982, 14.689], [2.95, 6.72, 12.502], [8.178, 8.204, 6.048], [6.904, 10.304, 10.828], [1.36, 10.481, 8.253], [1.685, 6.778, 5.854], [7.987, 2.305, 15.277], [6.441, 9.271, 9.678], [4.778, 0.732, 14.307], [8.206, 0.493, 6.338], [6.148, 6.028, 7.785], [7.757, 2.92, 13.809], [6.993, 0.261, 7.432], [9.303, 3.035, 13.184], [5.438, 1.008, 12.885], [1.627, 2.932, 8.382], [8.802, 3.104, 6.861], [0.011, 9.864, 10.245], [5.395, 8.51, 7.366], [6.852, 3.969, 9.287], [8.536, 2.741, 10.836], [0.526, 3.153, 10.99], [9.749, 0.4, 6.852], [2.838, 5.842, 6.508], [1.55, 3.721, 9.842], [8.66, 6.403, 10.792], [4.33, 6.592, 13.315], [6.639, 9.308, 8.101], [1.596, 1.596, 6.162], [9.612, 3.564, 11.659], [2.412, 4.269, 6.222], [3.294, 6.377, 10.918], [6.75, 1.246, 10.056], [9.667, 7.594, 5.858], [8.064, 9.692, 5.343], [2.321, 6.568, 9.597], [0.899, 9.18, 9.103], [7.376, 5.182, 8.353], [8.458, 6.008, 9.223], [9.303, 5.134, 11.592], [5.27, 3.98, 11.539], [4.602, 6.627, 22.846], [4.272, 8.377, 24.657], [3.123, 10.127, 24.231], [7.081, 4.877, 24.61], [3.249, 5.405, 18.089], [9.525, 8.38, 24.654], [7.123, 10.131, 22.651], [0.436, 8.492, 17.357], [0.46, 1.377, 23.124], [8.492, 8.361, 20.724], [5.716, 4.876, 23.132], [6.0, 4.9, 20.983], [3.126, 3.127, 24.228], [1.828, 4.883, 24.607], [0.904, 3.168, 19.102], [7.129, 6.621, 22.649], [5.994, 3.121, 19.028], [7.421, 10.075, 20.471], [4.599, 3.127, 22.838], [4.598, 10.13, 22.846], [9.851, 6.631, 22.841], [1.827, 1.377, 24.597], [9.524, 4.883, 24.657], [2.176, 10.113, 20.584], [3.536, 2.957, 18.976], [8.379, 6.628, 24.234], [5.714, 1.38, 23.135], [9.522, 1.373, 24.652], [8.378, 3.128, 24.239], [8.491, 4.89, 20.62], [1.874, 3.131, 22.644], [2.16, 3.083, 20.625], [4.701, 4.81, 19.327], [7.13, 3.128, 22.653], [0.873, 10.238, 19.131], [9.85, 3.131, 22.849], [0.756, 1.408, 20.984], [10.027, 8.383, 19.137], [9.844, 10.128, 22.836], [7.083, 8.377, 24.603], [10.014, 1.384, 19.194], [1.874, 10.124, 22.644], [1.878, 6.627, 22.644], [7.456, 3.163, 20.474], [7.323, 6.686, 20.447], [4.268, 1.382, 24.656], [4.673, 8.511, 18.94], [3.126, 6.626, 24.232], [3.452, 10.367, 18.911], [4.761, 1.357, 19.479], [2.048, 6.557, 20.603], [3.298, 4.907, 20.772], [0.71, 4.882, 20.981], [0.21, 4.746, 17.124], [0.465, 4.882, 23.13], [3.506, 8.291, 17.309], [1.831, 8.379, 24.601], [8.499, 1.42, 20.649], [0.769, 8.362, 20.952], [8.378, 10.127, 24.233], [7.08, 1.382, 24.612], [9.996, 4.915, 19.148], [5.973, 8.417, 20.907], [4.271, 4.873, 24.651], [0.464, 8.381, 23.126], [5.712, 8.379, 23.132], [8.856, 3.148, 18.727], [6.014, 1.349, 21.013], [5.727, 6.64, 18.968], [8.794, 6.67, 18.879], [0.981, 7.455, 14.889], [5.978, 10.169, 18.914], [6.046, 5.592, 12.544], [5.612, 8.604, 15.018], [0.201, 1.464, 17.187], [2.669, 1.364, 14.259], [3.256, 8.209, 20.333], [9.835, 3.005, 16.035], [4.186, 1.594, 11.982], [1.853, 10.173, 17.097], [5.494, 3.305, 16.113], [3.323, 1.353, 20.935], [0.875, 6.566, 19.023], [1.738, 6.746, 16.806], [2.91, 1.595, 16.336], [1.18, 3.247, 14.66], [8.853, 10.121, 18.925], [2.787, 4.999, 15.519], [2.193, 3.492, 17.234], [7.145, 4.401, 13.944]]}, "structure_after_r2SCAN": {"cell_angstrom": [10.5, 10.5, 30.0], "elements": "O Si Si O O Si Si O O Si O O O O O O Si Si O O O O O Si O O O O O Si O O Si Si Si O O O O O Si O Si O O Si O Si O O O O O O Si Si Si O Si O Si O O O O O Si Si Si O O O O O Hf O O O O O Hf O Hf O Hf O O O O Hf O O O O O Hf O Hf Hf O Hf O O Hf Hf O O O O Hf O O Hf O O Hf Hf O Hf Hf O Hf Hf O O O Hf O O O O Hf O Hf O O Hf Hf O O O O O O Dy Cs O Dy O Dy O Dy Cs O O Dy O O O O Dy O", "tags": "100010010110110111110011000011111010011100101100100110011100101100100111222212212121221211222221122221211212112212211212111111212112211222111111111111111111111111", "positions_angstrom": [[1.28, 5.307, 9.81], [0.858, 0.258, 6.73], [0.683, 7.931, 6.382], [0.767, 7.976, 8.012], [6.624, 2.02, 13.051], [5.648, 7.048, 6.636], [1.409, 3.101, 6.795], [2.195, 8.266, 12.654], [6.904, 7.275, 5.584], [3.893, 3.096, 11.758], [10.317, 9.297, 12.91], [8.52, 2.298, 8.257], [1.804, 5.599, 12.923], [3.36, 3.579, 13.288], [2.857, 6.079, 8.102], [5.894, 10.196, 12.093], [1.102, 8.746, 13.804], [2.149, 4.473, 14.039], [9.671, 7.659, 10.92], [1.995, 8.15, 9.877], [10.346, 3.455, 6.537], [1.143, 9.414, 5.848], [2.814, 3.202, 10.601], [9.69, 9.186, 11.437], [4.306, 6.373, 5.98], [8.108, 4.556, 7.036], [7.948, 8.412, 7.669], [8.141, 2.042, 5.784], [8.307, 10.008, 11.391], [7.574, 2.542, 9.573], [7.215, 6.936, 11.285], [1.647, 10.067, 14.622], [2.867, 6.803, 12.517], [8.178, 8.204, 6.048], [6.853, 10.344, 10.8], [1.36, 10.481, 8.253], [1.685, 6.778, 5.854], [7.624, 2.973, 15.311], [6.398, 9.284, 9.671], [4.773, 0.578, 14.386], [8.206, 0.493, 6.338], [6.148, 6.028, 7.785], [7.452, 3.244, 13.741], [6.993, 0.261, 7.432], [9.089, 3.218, 13.241], [5.406, 0.96, 12.984], [1.627, 2.932, 8.382], [8.802, 3.104, 6.861], [0.033, 9.887, 10.239], [5.395, 8.51, 7.366], [6.852, 3.969, 9.287], [8.424, 2.734, 10.896], [0.365, 3.186, 10.965], [9.749, 0.4, 6.852], [2.838, 5.842, 6.508], [1.477, 3.68, 9.87], [8.617, 6.455, 10.74], [4.237, 6.685, 13.345], [6.639, 9.308, 8.101], [1.596, 1.596, 6.162], [9.479, 3.628, 11.679], [2.412, 4.269, 6.222], [3.359, 6.408, 10.934], [6.679, 1.264, 10.008], [9.667, 7.594, 5.858], [8.064, 9.692, 5.343], [2.342, 6.558, 9.603], [0.899, 9.18, 9.103], [7.376, 5.182, 8.353], [8.489, 6.01, 9.174], [9.247, 5.202, 11.555], [5.19, 3.824, 11.317], [4.323, 6.75, 22.722], [3.993, 8.499, 24.533], [2.844, 10.25, 24.107], [6.802, 5.0, 24.486], [2.973, 5.521, 18.015], [9.246, 8.503, 24.53], [6.844, 10.253, 22.527], [0.167, 8.596, 17.222], [0.18, 1.5, 23.0], [8.211, 8.474, 20.578], [5.437, 4.999, 23.008], [5.727, 5.025, 20.869], [2.847, 3.249, 24.104], [1.549, 5.005, 24.483], [0.635, 3.296, 18.979], [6.85, 6.744, 22.525], [5.721, 3.254, 18.896], [7.148, 10.198, 20.339], [4.32, 3.25, 22.714], [4.319, 10.253, 22.722], [9.571, 6.753, 22.717], [1.548, 1.5, 24.473], [9.245, 5.005, 24.533], [1.894, 10.234, 20.464], [3.259, 3.093, 18.906], [8.1, 6.75, 24.11], [5.435, 1.502, 23.012], [9.243, 1.496, 24.528], [8.098, 3.251, 24.115], [8.212, 5.03, 20.5], [1.595, 3.254, 22.52], [1.875, 3.19, 20.514], [4.416, 4.903, 19.257], [6.85, 3.25, 22.529], [0.603, 10.356, 18.995], [9.571, 3.254, 22.725], [0.477, 1.524, 20.848], [9.754, 8.497, 19.002], [9.565, 10.25, 22.712], [6.804, 8.5, 24.479], [9.736, 1.503, 19.046], [1.595, 10.247, 22.52], [1.599, 6.75, 22.52], [7.185, 3.276, 20.345], [7.051, 6.8, 20.318], [3.989, 1.504, 24.532], [4.388, 8.625, 18.851], [2.847, 6.749, 24.108], [3.186, 10.458, 18.808], [4.494, 1.481, 19.323], [1.752, 6.665, 20.482], [3.009, 5.033, 20.688], [0.417, 5.002, 20.853], [-0.047, 4.803, 16.948], [0.186, 5.004, 23.006], [3.234, 8.37, 17.221], [1.552, 8.502, 24.477], [8.228, 1.515, 20.529], [0.48, 8.475, 20.818], [8.098, 10.249, 24.109], [6.801, 1.504, 24.488], [9.712, 5.013, 19.024], [5.686, 8.533, 20.784], [3.991, 4.996, 24.527], [0.184, 8.504, 23.002], [5.433, 8.501, 23.008], [8.579, 3.265, 18.702], [5.734, 1.473, 20.868], [5.45, 6.748, 18.842], [8.504, 6.777, 18.718], [0.857, 7.534, 14.779], [5.709, 10.265, 18.795], [5.661, 5.74, 12.012], [5.884, 8.619, 15.171], [-0.043, 1.613, 17.024], [2.731, 1.404, 14.286], [2.967, 8.311, 20.229], [9.71, 3.133, 15.703], [4.084, 1.516, 12.146], [1.639, 10.261, 17.011], [5.56, 4.939, 16.04], [3.053, 1.462, 20.798], [0.586, 6.667, 18.884], [1.509, 6.839, 16.734], [2.779, 1.677, 16.348], [1.127, 3.249, 14.438], [8.581, 10.236, 18.781], [2.59, 5.062, 15.463], [1.964, 3.565, 17.148], [6.824, 4.684, 13.479]]}, "notes_on_the_results": {"known_limit": "Where our DFT code holds a lanthanide's 4f shell in the core, it uses pslibrary's PAW files with an added f projector. That projector was set by agreement with VASP, so a repeat in VASP isn't wholly independent. "}, "run_times": ["melt and quench of 2 cells with the learned potential PET-MAD, 64 runs (162 atoms): 1,912 to 5,877 s each on 4 vCPUs (AMD EPYC, Intel Xeon).", "r²SCAN relaxation in our DFT code, 126 runs (162 atoms): 134 to 1,678 s each on 16 vCPUs (AMD EPYC, Intel Xeon).", "HSE06 single point in our DFT code, 4 runs (162 atoms): 499 to 772 s each on 16 vCPUs (AMD EPYC)."]}